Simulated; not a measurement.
{"formula": "Cr2GaC", "space_group": "P6_3/mmc", "property": "dilute substitutional solute", "of": {"solute": "Cu"}, "method": {"name": "r²SCAN supercell, relaxed in a fixed cell and corrected for its strain", "program": "dft", "known_error": "In pure non-magnetic metals, plain r²SCAN missed 22 measured heats of solution by 0.13 eV on average and up to 0.5, 32 changes of volume by 0.6 Å³ and up to 3.8, with transition metals' the worst, and 18 bindings with a vacancy by 0.07 eV and up to 0.2, and all three heats at saturation were 0.3 to 0.7 eV too high; no compound was checked; no magnet was checked in this functional."}, "notes": ["One atom of Cu took the place of one of Ga or Cr or C in an antiferromagnetic supercell of 96 atoms that repeats every 10.3 Å, and the atoms were relaxed in the fixed cell. Each of three unlike sites was calculated.", "The remaining notes are on the crystal's structure and ground state.", "r²SCAN can give a metal moments that are too large, or that the real one lacks, and can choose the wrong order."], "caution": "Some of these results are doubtful; see the notes after them.", "values": {"replaces": "Ga", "heat_of_solution_from_its_element_eV": 0.54, "chemical_potential_of_the_replaced_atom_for_that_heat_from_its_element_eV": -0.42, "heat_of_solution_at_saturation_eV": 0.56, "change_of_volume_Å3_per_solute_atom": -0.1}, "structure": {"cell": {"a": 2.963, "c": 12.474}, "sites": [["Cr", "4f", "1/3", "2/3", 0.5834], ["Ga", "2c", "1/3", "2/3", 0.25], ["C", "2a", 0, 0, 0]], "relaxed_in": "r²SCAN", "starting_structure": "a calculated one from the Materials Project"}, "ground_state": {"method": "r²SCAN", "program": "dft", "energy_above_hull_meV_per_atom": 0, "magnetic_order": "antiferromagnetic"}, "notes_on_the_results": {"notes": ["Its heat of solution on Ga is 0.54 eV, counted from fcc Cu (space group Fm-3m). That is for the growth of the host that favours the solute most, with a chemical potential, counted from the element at 0 K, of −0.42 eV for Ga, in equilibrium with elemental C and elemental Cr. The heat would be 1.16 eV on Cr and 4.48 eV on C, in the growth that favours each. So those differences needn't be site preferences. The Cu prefers the site of Ga to that of Cr by 0.78 eV where the host is grown poorest in Ga, the site of Ga to that of Cr by 0.28 eV where it is poorest in Cr, and the site of Ga to that of Cr by 0.58 eV where it is poorest in C. At saturation the heat on Ga is 0.56 eV, with chemical potentials, counted from the elements at 0 K, of −0.01 eV for Cu and −0.41 eV for Ga, in equilibrium with elemental Cr, solid Cr₃C₂ from the Materials Project and solid Cu₅Ga (structure by analogy). That heat depends on how stable solid Cu₅Ga really is, for which only a predicted structure was used. The higher the heat at saturation, the less dissolves.", "With the Cu on Ga, relaxing moves the nearest atoms: 6 Cr by 0.02 Å outwards; 6 Ga by 0.11 Å inwards. The Cu stays on the site, and as nearest neighbours has 6 Cr at 2.71 Å and 6 Ga at 2.86 Å. By the cell's stress and the host's bulk modulus, each atom of Cu would hardly change the crystal's volume, by −0.1 Å³. The Cu itself has next to no moment. The cell has a net moment of 1.05 μB.", "On Cr the Cu would change the volume by −1.1 Å³, and has 3 C at 2.15 Å. On C it would change the volume by +14.2 Å³, ends 0.65 Å off the site, and has 6 Cr at 2.18 to 2.46 Å.", "No site between the atoms was calculated. Each cell was relaxed again after the Cu had been pushed 0.3 Å off its place, so that no symmetry could hold it. That lowered the cell's energy by 0.16 eV for the lone Cu on C, and the results above are for that form. A lower form may still have been missed. Zero-point motion and the entropy of vibrations are left out."]}, "run_times": {"this_property": ["Choice of a supercell: 1 s on 16 vCPUs (AMD EPYC).", "r²SCAN single point, 15 runs (spin-polarised): from 16 s (8 atoms, 2,160 k-points) to 16 min (96 atoms, 180 k-points) on 16 vCPUs (AMD EPYC), summing to 50 min.", "r²SCAN relaxation in a fixed cell, 10 runs (96 atoms, 3×3×3 k-mesh, spin-polarised): from 2.4 min (5 steps) to 11 min (7 steps) on 16 vCPUs (AMD EPYC), summing to 50 min.", "Together these used 27 vCPU-hours.", "Its runs, timed or not, include those on the perfect crystal, but not any shared ones behind its elements' energies and its competing phases."]}}